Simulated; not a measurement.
{"formula": "CeHf3O8", "space_group": "P-1", "property": "point defect", "of": {"defect": "interstitial Hf"}, "method": {"name": "r²SCAN supercell at one k-point, searched from several starting structures in PBEsol, corrected for its size, and set against HSE06's band edges", "program": "VASP 6.6.1, with our DFT code for the band edges and the permittivity, and pydefect 0.10.1 for the correction", "known_error": "This sort of defect wasn't checked systematically, but donors' levels deeper than 0.1 eV were 0.4 eV from measured ones on average, and anion vacancies' 0.6 eV; formation energies were 0.5 eV off for Schottky and Frenkel pairs, nearly all in halides, and a like calculation of neutral oxygen vacancies was 0.8 eV off."}, "notes": ["Charges from +4 to +2 were calculated, in a supercell of 96 atoms whose images lie 10.9 Å apart. There, at one mean-value k-point, away from Γ, VASP relaxed nine defect structures with PBEsol, and then, with r²SCAN, the best at each charge that the defect held. A relaxation stops, often at its first step in the second functional, once it is predicted to gain under 4 meV more in the first or 8 meV in the second, and that gain is counted. One that runs out of steps may have up to 50 meV left. The size correction (after Kumagai and Oba) uses a static permittivity of 20 to 31 by axis.", "The band edges are HSE06's, by our DFT code, 3.9 eV apart. Aligned by the mean electrostatic potential, HSE06's valence-band top lies 0.66 eV below r²SCAN's, and its conduction-band bottom 0.93 eV above r²SCAN's, whose gap is 2.34 eV with the supercell's settings. These values leave out spin–orbit coupling, which narrows the ground state's gap by 0.09 eV. Unless it is said below, a deep level stays put while those edges move, so its depth changes by that edge's shift.", "Only its likeliest places were calculated, so a lower one may have been missed. Only the nearest neighbours are listed, so longer bonds may be left out.", "The remaining notes are on the crystal's structure and ground state.", "The gap in r²SCAN is typically 20 to 30% too narrow, by our tests."], "caution": "Some of these results are doubtful; see the notes after them.", "values": {"stable_charges": null, "transition_levels": null, "formation_energy_with_fermi_level_at_valence_band_top_eV": null, "formation_energy_with_fermi_level_in_mid_gap_eV": null}, "structure": {"cell": {"a": 5.239, "b": 5.429, "c": 10.404, "alpha": 89.47, "beta": 88.98, "gamma": 82.34}, "sites": [["Ce", "2i", 0.2369, 0.2131, 0.2633], ["Hf", "2i", 0.2225, 0.7101, 0.4822], ["Hf", "2i", 0.2289, 0.2222, 0.7698], ["Hf", "2i", 0.2333, 0.7095, 0.9865], ["O", "2i", 0.0119, 0.4838, 0.1216], ["O", "2i", 0.0455, 0.9601, 0.1212], ["O", "2i", 0.0505, 0.465, 0.6238], ["O", "2i", 0.065, 0.9808, 0.6203], ["O", "2i", 0.4281, 0.9067, 0.8629], ["O", "2i", 0.4434, 0.8539, 0.3464], ["O", "2i", 0.4483, 0.3687, 0.4094], ["O", "2i", 0.4683, 0.3985, 0.8906]], "relaxed_in": "r²SCAN", "starting_structure": "an ordered model of a disordered alloy, made by putting other elements into a structure from the Materials Project or the Crystallography Open Database and relaxing it with the learned potential PET-OMat"}, "ground_state": {"method": "r²SCAN", "program": "our DFT code", "energy_above_hull_meV_per_atom": 62, "magnetic_order": "none"}, "notes_on_the_results": {"notes": ["The defect's levels aren't settled, since at a charge of +2 a run didn't finish or didn't settle.", "The study goes on without counting those runs of the defect, so none of the numbers below is settled. That leaves no calculated state at a charge of +2, though one there may be stable. It may lie far lower, so any formation energy below may be far too high, and any charge beyond those that were calculated is a guess. As the Fermi level rises through the gap, the defect's charge goes from +4 to +3, then +2, then +1, then 0. (+4/+3) lies 2.61 eV above the valence-band top and 1.31 eV below the conduction-band bottom: its electron traps itself on a single Ce (one with 8 O neighbours). That comes from the closed shell's own orbital, counted from the band edge, which avoids the self-interaction that spreads such a carrier. This level moves with that edge, so HSE06's shift is no part of its depth. (+3/+2) isn't settled: at a charge of +2, a state that holds its electron may be missing. (+2/+1) isn't settled: at a charge of +2, a state that holds its electron may be missing. (+1/0) isn't settled: at a charge of +1, a further electron may well be held like the one before it, but this method can't show by how much. It isn't known whether the defect can turn negative.", "At a charge of +4, it has 7 O at 1.99 to 2.38 Å, and one Hf atom has moved 1.2 Å away from it. At a charge of +3 the defect has the trapped electron. 98% of its orbital is on one Ce. The Ce's 8 bonds to O, of 2.21 to 3.22 Å, change by between −0.06 and +0.10 Å.", "Formation energy, not settled: −0.09 eV with the Fermi level in mid-gap (−7.93 eV at the valence-band top and 5.90 eV or less at the conduction-band bottom), under the conditions of growth that favour the defect most, with a chemical potential, counted from the element at 0 K, of −5.14 eV for Hf, in equilibrium with solid CeO₂ from the Materials Project, solid HfO₂ from the Materials Project and solid Ce₂Hf₂O₇ (structure by analogy). Under the conditions that favour it least, it costs 4.06 eV more. Where the energy is below zero, the defect would form until it had moved the Fermi level. These energies put the crystal 62 meV per atom above its competing phases of other formulas, so it is taken as level with them, which narrows the chemical potentials' range or fixes them.", "At a charge of +3 the defect can capture a hole from the valence-band top, which frees 2.61 eV. Its luminescence isn't settled, since its levels aren't, so these numbers are only for information. The atoms then move, by 1.6 amu^½ Å in mass-weighted distance, and give 0.68 eV to phonons, so the emission peaks at 1.93 eV. Of that relaxation, 0.33 eV is the correction for the cell's size, mostly for the ions' polarisation beyond it. The motion and its forces are only those within the cell. By the forces that set off that motion, the phonons' mean energy is 69 meV, and so the Huang–Rhys factor is 9.9. That makes the band 0.51 eV wide at half its height in the cold, and 0.55 eV at 300 K. The two states' parabolas cross 1.4 eV up, which is the classical barrier to capture without light. Any error in HSE06's gap passes into these energies.", "At a charge of +2 at least one starting structure didn't settle, or rearranged the whole cell, and is left out. Where Hf has a partly filled d or f shell, its levels are less sure, since r²SCAN misplaces such a shell. Much of the conduction-band bottom lies on Ce, whose 4f levels r²SCAN misplaces, so the defect's levels are less sure than usual."]}, "run_times": {"this_property": ["Our DFT code, r²SCAN single point (24 atoms, 40 k-points): 22 s on 4 vCPUs (AMD EPYC 9R45).", "Our DFT code, HSE06 single point with band energies (24 atoms, 50 k-points, bands at 3 k-points): 9.1 min on 16 vCPUs (AMD EPYC).", "Our DFT code, r²SCAN single point with band energies (24 atoms, 64 k-points, bands at 4 k-points): 18 s on 16 vCPUs (AMD EPYC).", "Our DFT code, r²SCAN DFPT Γ-point phonons, permittivity and Born charges with their ground state (24 atoms, 50 k-points, 72-point k-mesh for the field's response in a reduced basis): 28 min on 16 vCPUs (AMD EPYC).", "pydefect, finite-size charge corrections, 17 runs: 2 to 4 s each on 4 vCPUs, summing to 40 s.", "Its runs, timed or not, include those on the perfect crystal, and any on an element, but not those behind its hull of competing phases."]}}